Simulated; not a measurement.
{"formula": "K2Cd(N3)4", "space_group": "C2/m", "property": "lattice thermal conductivity", "of": {"temperature_K": 300}, "method": {"name": "the phonons' Boltzmann equation by relaxation times, with three-phonon and isotope scattering, and wave-like tunnelling between branches, on forces from r²SCAN", "program": "The DFT code and phono3py 4.13, with our own scripts for the force constants", "known_error": "In our tests near 300 K, some in PBEsol, crystals that were too anharmonic for this method or had imaginary modes came out at 0.3 to 4 times the measured value."}, "notes": ["The crystal is taken as perfectly ordered, and any mixing of its elements on one kind of site, as in a solid solution, would usually lower the conductivity, and greatly if their masses differ widely.", "An element's sites are numbered in the order in which the structure lists them.", "Wavevectors q are in the reciprocal axes of the conventional cell.", "The remaining notes are on the crystal's structure and ground state.", "r²SCAN makes azides too stable beside N₂. So an azide can seem stable though the real one would release energy by giving off N₂.", "The gap in r²SCAN is typically 20 to 30% too narrow, by our tests."], "caution": "Some of these results are doubtful; see the notes after them.", "structure": {"cell": {"a": 14.357, "b": 3.804, "c": 8.775, "beta": 93.16}, "sites": [["K", "4i", 0.346, 0, 0.3263], ["Cd", "2a", 0, 0, 0], ["N", "4i", 0.0022, 0, 0.7345], ["N", "4i", 0.0676, 0, 0.3447], ["N", "4i", 0.1347, 0, 0.4255], ["N", "4i", 0.2541, 0, 0.851], ["N", "4i", 0.3256, 0, 0.9178], ["N", "4i", 0.3987, 0, 0.9894]], "relaxed_in": "r²SCAN", "starting_structure": "a calculated one from the Materials Project"}, "values": {"conductivity_W_per_m_K": null}, "ground_state": {"method": "r²SCAN", "program": "dft", "energy_above_hull_meV_per_atom": 208, "magnetic_order": "none"}, "notes_on_the_results": {"notes": ["The conductivity isn't settled, since the fitted force constants give imaginary phonons, among them one of 7i cm⁻¹ at q = (5/6, 0, 5/12) (in the Brillouin zone of C2/m), with 55% of its kinetic energy on N (13% on N3 and 13% on N1), 33% on Cd and 12% on K, which may be the fit's error or a real instability.", "With the imaginary modes simply left out, phono3py gives 0.67 W/(m K) at 300 K, as a mean over directions, with principal values from 0.51 to 0.85. That is by relaxation times and tunnelling, and without four-phonon scattering. It may be far off, and counts as no value. In our test in DFT, five real crystals with modes of up to 110i cm⁻¹ came out at 0.3 to 1.9 times their measured conductivities.", "Its harmonic spectrum, by frozen waves, leaves it unsettled whether any mode is imaginary. The lowest came out at 5i cm⁻¹ at q = (1, 0, 1/2)."]}, "run_times": {"this_property": ["Drawing of randomly displaced supercells: 2 s on 4 vCPUs (AMD EPYC).", "r²SCAN single point, 50 runs: from 6 s (75 atoms, 4 k-points) to 16 s (75 atoms, 8 k-points) on 16 vCPUs (AMD EPYC), summing to 7.8 min.", "r²SCAN single point, 46 runs: from 15 s (60 atoms, 4 k-points) to 21 s (45 atoms, 2×2×2 k-mesh) on 4 vCPUs (AMD EPYC), summing to 14 min.", "r²SCAN DFPT permittivity and Born charges with their ground state (15 atoms, 40 k-points, further k-points of its own for the field's response): 10 s on 16 vCPUs (AMD EPYC).", "phono3py, harmonic phonons, after a fit of force constants to given forces (15 atoms, 546 q-points): 69 s on 16 vCPUs (AMD EPYC).", "phono3py, phonon Boltzmann transport by relaxation times with three-phonon scattering, after a fit of force constants to given forces (15 atoms, 546 q-points): 3.4 min on 16 vCPUs (AMD EPYC).", "Together these used 4.2 vCPU-hours."]}}